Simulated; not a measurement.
{"reaction": "Sc(NiPr2)3 → ScH(NiPr2)2 + iPrN=CMe2", "what": "β-Hydride elimination from NiPr2 in tris(diisopropylamido)scandium, in the gas", "ligands": {"NiPr2": "diisopropylamido"}, "about": "Each species is calculated as one uncharged molecule in vacuum, in its lowest form found, whatever its form in a real solid, liquid or vapour. Molecules are chosen to fill series, and some have never been made.", "series": ["β-Hydride elimination from NiPr2 in M(NiPr2)3, in the gas", "β-Hydride elimination from X in ScX3, in the gas"], "method": {"program": "The DFT code, in Gaussian basis sets, with all electrons and scalar relativity (X2C).", "structures": "Shapes, conformers and spins were searched with the learned potential OrbMol-v2. The lowest few of each spin were then relaxed in PBE0-D3(BJ), which also gave the harmonic vibrations. That used x2c-TZVPPall on C and H, and the energies' basis on other atoms.", "energies": "Single points on those structures, each with a search for lower electronic states, in x2c-TZVPPall (quadruple zeta from K on) with added diffuse functions, and with no counterpoise correction. Open shells are unrestricted, and so is a singlet where that lowers it. Each species has the spin that is lowest in ωB97M-V, which is the main method. ωB97M(2) is a double hybrid.", "thermal_terms": "An ideal gas at 1 bar, of rigid rotors with PBE0-D3(BJ)'s unscaled harmonic vibrations. The entropy of modes under about 100 cm⁻¹ is damped by Grimme's formula. Only one conformer counts, so entropies and free energies of floppy molecules are rough. All the methods share these terms, and the spin–orbit shift.", "charges_and_bond_orders": "Intrinsic charges and spin populations come from the DFT code's own form of intrinsic atomic orbitals, and bond orders are Wiberg–Mayer indices in similar orbitals.", "spin_orbit_coupling": "Only degenerate radicals' first-order lowering is counted, from their PBE0 orbitals, or for a free atom from the DFT code's built-in PBE atom."}, "check_against_measurements": "This kind of step is unchecked, as the check had no such case. On 16 measured enthalpies of reductive elimination (of H2, CH4, SiH4 or a halogen, mostly from groups 13 and 14), ωB97M-V is off by a mean of 11 kJ/mol (3.7%), and passes the marks that were set beforehand.", "check_of_the_search": "Of 139 random reactions that were searched again, with 2.5 times the effort and other random starts, 0 of 263 species and 2 of 32 saddles came out over 4 kJ/mol lower. The largest fall in a barrier was 41 kJ/mol (13%). The reaction enthalpies moved by a mean of 0.1 kJ/mol (0.04%). That leaves out 1 whose repeat hadn't ended.", "products_less_reactants": {"enthalpy_at_298_K_kJ_per_mol": {"ωB97M-V": 172.5, "PBE0-D3(BJ)": 180.0, "r²SCAN-D4": 172.4, "ωB97M(2)": 175.6}, "agreement": "The 4 values agree on its sign. They span 8 kJ/mol, or 4% of ωB97M-V's.", "its_parts_kJ_per_mol": {"ωB97M-V electronic energy": 192.6, "spin–orbit shift": 0.0, "PBE0-D3(BJ) zero-point energy": -22.9, "heating to 298 K": 2.8}, "PBE0-D3(BJ)_entropy_at_298_K_J_per_mol_K": 227, "ωB97M-V_Gibbs_energy_at_1_bar_kJ_per_mol": {"298 K": 105, "500 K": 58, "700 K": 12}, "D3(BJ)_dispersion's_part_of_PBE0's_value_kJ_per_mol": 46.0}, "barrier": {"path": "One step, in the reactant's spin, in which a hydrogen moves from the ligand's β carbon to the centre, through a four-membered ring. No other mechanism was searched, and one may be faster.", "search": "It's the lowest found in 48 tries with the learned potential OrbMol-v2, refined in PBE0-D3(BJ). It was followed downhill to both sides in PBE0-D3(BJ) too. ", "check_against_measurements": "This reaction counts as unchecked, as the check had too few cases like it. A check on 9 measured activation energies (of β-hydride elimination from alkyls of B, Al and Ga, and of the decay of SiH4, Si2H6 and GeH4) missed its marks, as only 5 gave a saddle in PBE0. With ωB97M-V added for such saddles, 9 of the same cases give one, and ωB97M-V is off by a mean of 10 kJ/mol (6.3%), and most on Si2H6, whose saddle lies under its products. Its changes between like molecules are 83% off, and too few are clear for a verdict.", "notes": ["In enthalpy the saddle lies below the separate products, so parting those takes more than this barrier."], "from_the_separate_reactants_to_the_saddle_without_tunnelling": {"enthalpy_at_298_K_kJ_per_mol": {"ωB97M-V": 85.5, "PBE0-D3(BJ)": 92.2, "r²SCAN-D4": 81.7, "ωB97M(2)": 89.6}, "agreement": "The 4 values agree on its sign. They span 10 kJ/mol, or 12% of ωB97M-V's.", "its_parts_kJ_per_mol": {"ωB97M-V electronic energy": 100.3, "spin–orbit shift": 0.0, "PBE0-D3(BJ) zero-point energy": -14.7, "heating to 298 K": -0.1}, "PBE0-D3(BJ)_entropy_at_298_K_J_per_mol_K": 0, "ωB97M-V_Gibbs_energy_at_1_bar_kJ_per_mol": {"298 K": 85, "500 K": 85, "700 K": 85}, "D3(BJ)_dispersion's_part_of_PBE0's_value_kJ_per_mol": 3.8}, "saddle_in_PBE0-D3(BJ)": {"imaginary_wavenumber_cm⁻¹": 142, "breaking": [{"bond": "C–H", "length_Å": 2.153, "order": 0.13}, {"bond": "Sc–N", "length_Å": 2.275, "order": 0.37}], "forming": [{"bond": "Sc–H", "length_Å": 1.914, "order": 0.57}], "moving_hydrogen's_intrinsic_charge_e": -0.41, "centre's_intrinsic_charge_e": 1.17, "atoms_Å": "Sc 0.000 0.000 0.000; C -2.396 2.421 -0.728; C -1.016 3.030 -0.555; C -0.914 4.304 -1.383; N -0.019 2.048 -0.990; C 1.250 2.235 -0.793; C 2.207 1.418 -1.609; C 1.862 3.396 -0.075; H -2.493 1.490 -0.166; H -3.165 3.111 -0.376; H -2.580 2.209 -1.783; H -0.869 3.278 0.506; H 0.038 4.816 -1.252; H -1.710 4.996 -1.102; H -1.030 4.063 -2.442; H 1.547 0.804 0.788; H 1.770 0.470 -1.931; H 2.432 1.996 -2.514; H 3.134 1.230 -1.073; H 1.178 3.866 0.628; H 2.745 3.056 0.462; H 2.182 4.145 -0.806; C -3.618 -1.066 0.849; C -2.406 -1.214 1.762; C -1.872 -2.640 1.705; N -1.375 -0.243 1.436; C -1.076 0.738 2.469; C -0.439 0.119 3.713; C -2.259 1.623 2.857; H -4.405 -1.777 1.111; H -3.330 -1.251 -0.190; H -4.031 -0.058 0.910; H -2.754 -1.041 2.788; H -2.657 -3.368 1.924; H -1.065 -2.778 2.427; H -1.475 -2.850 0.709; H -0.301 1.407 2.047; H -0.185 0.884 4.451; H 0.472 -0.416 3.442; H -1.122 -0.588 4.190; H -3.052 1.033 3.323; H -2.683 2.124 1.987; H -1.953 2.386 3.578; C 1.698 -2.283 0.523; C 1.094 -2.655 -0.823; C 2.207 -2.942 -1.827; N 0.195 -1.598 -1.239; C -0.507 -1.826 -2.484; C -1.343 -3.104 -2.488; C -1.399 -0.634 -2.788; H 0.918 -2.110 1.274; H 2.315 -1.380 0.447; H 2.335 -3.079 0.910; H 0.539 -3.595 -0.672; H 2.805 -2.042 -1.996; H 1.811 -3.270 -2.790; H 2.868 -3.729 -1.457; H 0.211 -1.906 -3.318; H -2.087 -3.071 -1.689; H -1.866 -3.217 -3.441; H -0.731 -3.995 -2.342; H -1.928 -0.768 -3.733; H -0.824 0.293 -2.850; H -2.158 -0.513 -2.007"}}, "rates": {"method": "Transition-state theory for this one path, with no tunnelling or recrossing. It's capped where the step or its reverse would outrun the collisions of hard spheres 5 Å across. It's the forward rate alone, in the high-pressure limit, so a small molecule at a reactor's pressure can be far slower, and a surface far faster. The rates aren't checked against measurements, and an error of 10 kJ/mol changes one 8-fold at 300 °C. The methods share their entropies, whose error can be tenfold too, and isn't in the spread.", "200 °C": {"log10_of_the_rate_per_s": {"ωB97M-V": 2.6, "PBE0-D3(BJ)": 1.7, "r²SCAN-D4": 2.6, "ωB97M(2)": 2.2}, "spread_across_methods_in_powers_of_ten": 0.8, "in_ωB97M-V": {"set_by": "the products' parting", "ΔH_kJ_per_mol": 172, "log10_of_the_prefactor_of_exp(−ΔH/RT)_per_s": 21.5}}, "300 °C": {"log10_of_the_rate_per_s": {"ωB97M-V": 5.3, "PBE0-D3(BJ)": 4.7, "r²SCAN-D4": 5.6, "ωB97M(2)": 4.9}, "spread_across_methods_in_powers_of_ten": 1.0, "in_ωB97M-V": {"set_by": "the saddle", "ΔH_kJ_per_mol": 85, "log10_of_the_prefactor_of_exp(−ΔH/RT)_per_s": 13.1}}, "400 °C": {"log10_of_the_rate_per_s": {"ωB97M-V": 6.5, "PBE0-D3(BJ)": 6.0, "r²SCAN-D4": 6.8, "ωB97M(2)": 6.2}, "spread_across_methods_in_powers_of_ten": 0.8, "in_ωB97M-V": {"set_by": "the saddle", "ΔH_kJ_per_mol": 85, "log10_of_the_prefactor_of_exp(−ΔH/RT)_per_s": 13.1}}}, "species": [{"species": "Sc(NiPr2)3", "name": "tris(diisopropylamido)scandium", "formula": "C18H42N3Sc", "spin": "singlet", "starts_relaxed": {"by the learned potential": 56, "by DFT, until clearly higher": 1}, "in_PBE0-D3(BJ)": {"bonds_to_the_centre": [{"ligand": "NiPr2", "count": 3, "distances_Å": {"Sc–N": 2.032}, "bond_order": 0.81, "relaxed_force_constant_N_per_m": 218, "ligand's_intrinsic_charge_e": -0.42}], "angles_degrees": {"N–Sc–N": [115, 117, 118]}, "centre's_charge_e": {"intrinsic": 1.27, "Bader": 1.98}, "dipole_moment_D": 2.53, "highest_filled_level_eV": -5.11, "orbital_gap_eV": 4.72, "zero_point_energy_kJ_per_mol": 1528.5, "entropy_at_298_K_J_per_mol_K": 780, "strongest_harmonic_infrared_bands_[cm⁻¹,km/mol]": [[1210, 205], [1223, 221], [2935, 124], [3038, 133], [3118, 279]], "atoms_Å": "Sc 0.000 0.000 0.000; C 0.439 4.239 -0.677; C 0.740 2.848 -1.232; C -0.338 2.459 -2.229; N 0.853 1.833 -0.203; C 1.798 2.131 0.857; C 1.862 0.946 1.816; C 3.207 2.445 0.360; H 1.232 4.608 -0.025; H 0.323 4.955 -1.493; H -0.490 4.225 -0.101; H 1.686 2.923 -1.796; H -0.169 1.456 -2.623; H -0.362 3.159 -3.067; H -1.324 2.476 -1.755; H 1.459 2.996 1.452; H 0.872 0.696 2.220; H 2.306 0.066 1.329; H 2.498 1.160 2.675; H 3.881 2.626 1.201; H 3.602 1.608 -0.222; H 3.225 3.330 -0.276; C -2.823 -2.158 1.840; C -1.546 -1.363 2.100; C -0.331 -2.213 1.741; N -1.490 -0.107 1.375; C -2.350 0.919 1.934; C -2.741 1.930 0.871; C -1.704 1.634 3.120; H -2.867 -3.054 2.466; H -2.870 -2.466 0.793; H -3.711 -1.562 2.052; H -1.492 -1.171 3.185; H -0.351 -3.181 2.242; H 0.604 -1.725 2.044; H -0.309 -2.428 0.663; H -3.278 0.454 2.298; H -3.393 2.704 1.281; H -3.258 1.445 0.042; H -1.845 2.420 0.481; H -0.850 2.225 2.778; H -1.351 0.923 3.870; H -2.409 2.312 3.610; C 2.181 -1.382 -1.222; C 1.077 -1.545 -2.260; C 1.470 -0.797 -3.533; N -0.188 -1.110 -1.696; C -1.343 -1.599 -2.421; C -1.626 -3.077 -2.152; C -2.570 -0.766 -2.091; H 1.973 -1.968 -0.319; H 2.312 -0.321 -0.964; H 3.149 -1.715 -1.601; H 1.029 -2.617 -2.507; H 1.676 0.252 -3.305; H 0.672 -0.830 -4.275; H 2.365 -1.231 -3.987; H -1.165 -1.497 -3.503; H -1.908 -3.223 -1.107; H -2.444 -3.443 -2.778; H -0.752 -3.699 -2.355; H -3.451 -1.138 -2.617; H -2.419 0.277 -2.375; H -2.776 -0.799 -1.018"}}, {"species": "ScH(NiPr2)2", "name": "bis(diisopropylamido)hydridoscandium", "formula": "C12H29N2Sc", "spin": "singlet", "starts_relaxed": {"by the learned potential": 48, "by DFT, until clearly higher": 2}, "in_PBE0-D3(BJ)": {"bonds_to_the_centre": [{"ligand": "H", "count": 1, "distances_Å": {"Sc–H": 1.867}, "bond_order": 0.71, "relaxed_force_constant_N_per_m": 119, "ligand's_intrinsic_charge_e": -0.46}, {"ligand": "NiPr2", "count": 2, "distances_Å": {"Sc–N": 1.997}, "bond_order": 0.86, "relaxed_force_constant_N_per_m": 243, "ligand's_intrinsic_charge_e": -0.37}], "angles_degrees": {"H–Sc–N": [115, 119], "N–Sc–N": [120]}, "centre's_charge_e": {"intrinsic": 1.22, "Bader": 1.93}, "dipole_moment_D": 3.07, "highest_filled_level_eV": -5.74, "orbital_gap_eV": 5.09, "zero_point_energy_kJ_per_mol": 1031.0, "entropy_at_298_K_J_per_mol_K": 620, "strongest_harmonic_infrared_bands_[cm⁻¹,km/mol]": [[606, 250], [1228, 118], [1454, 471], [3121, 153], [3127, 98]], "atoms_Å": "Sc 0.000 0.000 0.000; H 0.996 -1.225 -0.998; C -3.417 -0.529 -2.379; C -2.916 -0.541 -0.940; C -2.437 -1.935 -0.564; N -1.829 0.380 -0.705; C -2.039 1.774 -1.020; C -0.709 2.497 -0.815; C -3.132 2.436 -0.190; H -3.824 0.444 -2.662; H -4.210 -1.268 -2.515; H -2.599 -0.769 -3.063; H -3.772 -0.299 -0.288; H -3.226 -2.678 -0.690; H -2.122 -1.975 0.483; H -1.592 -2.230 -1.196; H -2.303 1.899 -2.082; H -0.378 2.429 0.235; H -0.779 3.562 -1.031; H 0.069 2.103 -1.487; H -2.887 2.380 0.874; H -3.256 3.487 -0.464; H -4.091 1.939 -0.339; C -1.794 -0.444 2.942; C -0.476 0.284 3.140; C -0.728 1.746 3.503; N 0.363 0.157 1.964; C 1.782 0.319 2.248; C 2.514 0.768 0.986; C 2.418 -0.951 2.803; H -2.440 -0.334 3.816; H -2.326 -0.039 2.076; H -1.624 -1.509 2.774; H 0.033 -0.185 3.996; H -1.321 2.226 2.720; H -1.274 1.835 4.445; H 0.207 2.299 3.606; H 1.915 1.118 2.993; H 2.444 0.014 0.184; H 3.582 0.897 1.165; H 2.130 1.731 0.629; H 3.455 -0.780 3.103; H 1.872 -1.312 3.675; H 2.400 -1.738 2.045"}}, {"species": "iPrN=CMe2", "name": "N-isopropyl-2-propanimine", "formula": "C6H13N", "smiles": "CC(C)=NC(C)C", "spin": "singlet"}], "run_times": ["search over shapes, conformers and spins, with the learned potential OrbMol-v2, 3 runs (20 to 64 atoms): 51 to 707 s each on 4 vCPUs (AMD EPYC, Intel Xeon).", "PBE0-D3(BJ) relaxations and vibrations, in the DFT code (64 atoms): 1,171 s on 32 vCPUs (AMD EPYC).", "single points in four functionals, with PBE0's charges and bond orders, in the DFT code, 2 runs (64 atoms): 660 to 698 s each on 32 vCPUs (AMD EPYC).", "PBE0-D3(BJ) relaxations and vibrations, in the DFT code (44 atoms): 879 s on 16 vCPUs (AMD EPYC).", "single points in four functionals, with PBE0's charges and bond orders, in the DFT code (44 atoms): 475 s on 16 vCPUs (AMD EPYC).", "PBE0-D3(BJ) relaxations and vibrations, in the DFT code (20 atoms): 37 s on 8 vCPUs (AMD EPYC).", "single points in four functionals, with PBE0's charges and bond orders, in the DFT code (20 atoms): 65 s on 8 vCPUs (AMD EPYC).", "search for the saddle point, with the learned potential OrbMol-v2 (64 atoms): 4,395 s on 4 vCPUs (AMD EPYC).", "PBE0-D3(BJ) saddle search and vibrations, in the DFT code (64 atoms): 1,832 s on 32 vCPUs (AMD EPYC)."]}